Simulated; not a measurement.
{"formula": "LaNiPdGe2", "space_group": "I-4m2", "property": "Bader charges", "method": {"name": "r²SCAN, with Bader's analysis of the density", "program": "our DFT code", "known_error": "In our tests on over 100 crystals, our DFT code's and VASP's mean charges of an element differed by 0.01 e in the median, and by about 0.3 e at most, in perchlorates, where our DFT code's match a calculation with all the electrons."}, "notes": ["A Bader charge is not an oxidation state: in a salt it's usually smaller, and in an alloy it also counts how the atoms share the space.", "Our own script averages the atoms' charges, and gives any maximum of the density on a bond between two like atoms of a non-metal or metalloid to those atoms.", "Electrons between the atoms, as in an electride, count as an atom's unless the density has a maximum there."], "caution": "The crystal's structure or ground state is in some doubt; see the notes after the results.", "values": {"mean_charges_e": {"La": 1.58, "Ni": -0.24, "Pd": -0.68, "Ge": -0.33}, "mean_basin_volumes_Å3": {"La": 21.3, "Ni": 14.8, "Pd": 19.1, "Ge": 18.6}}, "structure": {"cell": {"a": 4.289, "c": 10.043}, "sites": [["La", "2a", 0, 0, 0], ["Ni", "2c", 0, 0.5, 0.25], ["Pd", "2d", 0, 0.5, 0.75], ["Ge", "4e", 0, 0, 0.3713]], "relaxed_in": "r²SCAN", "starting_structure": "a calculated one from the Alexandria database"}, "ground_state": {"method": "r²SCAN", "program": "our DFT code", "energy_above_hull_meV_per_atom": 51, "magnetic_order": "none"}, "notes_on_the_results": {"notes": ["The remaining notes are on the crystal's structure and ground state.", "The crystal lies 51 meV per atom above another structure of this formula, one built by analogy with a form of LaPdPtGe₂, in space group P4/nmm."]}, "run_times": {"this_property": ["Our DFT code, r²SCAN single point with Bader charges (5 atoms, 972 k-points): 30 s on 4 vCPUs (Intel Xeon)."]}}